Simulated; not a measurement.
{"formula": "KBr", "space_group": "Fm-3m", "property": "the elastic constants, and the bulk, shear and Young's moduli", "method": {"name": "small strains, starting from the crystal as relaxed in optB88-vdW", "program": "VASP 6.6.1", "run_in": "optB88-vdW", "as_run": ["VASP strained the relaxed crystal, in optB88-vdW."], "in_general": "The cell is strained slightly along each independent direction, its atoms are relaxed, and the elastic constants are read from the stresses, in the ground state's own method and magnetic order. The moduli are Hill's means for a dense polycrystal at 0 K. They say how a perfect crystal gives at first, and nothing of when it yields or breaks. Our DFT code, VASP or ABINIT gives the forces and stresses, and our own scripts fit the constants to them. Outside our DFT code they also relax the atoms, and they correct VASP's stress for its cutoff."}, "notes": ["VASP strained the relaxed crystal, in optB88-vdW."], "caution": "Some of these results are doubtful; see the notes after them.", "structure": {"cell": {"a": 6.559}, "sites": [["K", "4a", 0, 0, 0], ["Br", "4b", 0.5, 0.5, 0.5]], "relaxed_in": "optB88-vdW", "starting_structure": "a measured one from the Crystallography Open Database"}, "values": {"bulk_modulus_in_GPa": 17, "shear_modulus_in_GPa": 9, "Young's_modulus_in_GPa": 23}, "notes_on_the_results": {"notes": ["Elastic constants in GPa (atoms relaxed under strains of about 1%): C₁₁ = 43.3, C₁₂ = 4.0, C₄₄ = 4.9.", "A polycrystal, by Hill's mean: bulk modulus 17.1 GPa, shear modulus 8.9 GPa, Young's modulus 22.7 GPa, Poisson's ratio 0.28. The crystal is so anisotropic that the mean is only a rough guide, since Reuss's and Voigt's bounds put the shear modulus between 7.0 and 10.8 GPa."]}, "run_times": {"this_calculation": ["The learned potential PET-OMat, finite-difference Hessian to precondition DFT's relaxation, 2 runs (2 atoms): 1 s each on 4 vCPUs (AMD EPYC).", "VASP, optB88-vdW relaxation in a fixed cell for the elastic constants, 2 runs (2 atoms, 7×7×7 k-mesh, 1 step): 16 to 28 s each on 16 vCPUs.", "Together these used 12 vCPU-minutes."]}}